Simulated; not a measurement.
{"formula": "La2FeC4", "space_group": "Ibam", "property": "magnetic ground state among collinear orders", "method": {"name": "r²SCAN", "program": "dft", "known_error": "On metals of V to Ni other than oxides and halides in our tests, it told rightly whether a magnet has a net moment or is an antiferromagnet in 82 of 96, made strong magnets' net moments 14% too large on average, and gave moments to 13 of 22 that have no magnetic order. Its competing phases and elements may have used any of our builds. Put on one zero, their energies agreed within 0.13 meV per atom in nine of ten, but about one magnetic run in fifty ended in another state."}, "notes": ["The moments are spins alone, and a site's is that within a sphere whose radius is about 0.4 of its atom's shortest bond.", "r²SCAN puts the magnetic metals Cr, Fe and Co too low in energy beside many of their compounds, so one that has been made can seem unstable, most of all where that element is among its competing phases.", "Plain r²SCAN's moments in the antiferromagnetic metals that we tested were about right where the measured ones are large, but 1 to 2 μB too high where those are about 2 μB or less. Plain r²SCAN also gives moments, small or large, to many metals that have no magnetic order."], "caution": "Some of these results are doubtful; see the notes after them.", "structure": {"cell": {"a": 7.622, "b": 10.551, "c": 5.314}, "sites": [["La", "8j", 0.1677, 0.3554, 0], ["Fe", "4a", 0, 0, 0.25], ["C", "8j", 0.1624, 0.0795, 0], ["C", "8j", 0.1683, 0.6176, 0]], "relaxed_in": "r²SCAN", "starting_structure": "a calculated one, made by putting other elements into a structure from the Materials Project or the Crystallography Open Database and relaxing it with the learned potential PET-OMat"}, "values": {"magnetic_order": "antiferromagnetic", "kind_of_order_is_decided_in_this_method": true, "net_moment_μB_per_formula_unit": 0.0, "site_moments_μB": {"Fe": [1.99, -1.99]}, "list_of_orders": [{"order": "the ground state's order (spins opposed in all of the Fe–Fe pairs at 2.66 Å and all at 6.51 Å)", "energy_meV_per_magnetic_atom": -113}, {"order": "spins opposed in all of the Fe–Fe pairs at 2.66 Å and half at 6.51 Å", "energy_meV_per_magnetic_atom": -101}, {"order": "spins opposed in all of the Fe–Fe pairs at 2.66 Å and none at 6.51 Å", "energy_meV_per_magnetic_atom": -93}, {"order": "spins opposed in half of the Fe–Fe pairs at 2.66 Å and half at 6.51 Å", "energy_meV_per_magnetic_atom": -53}, {"order": "parallel spins", "energy_meV_per_magnetic_atom": 0}]}, "ground_state": {"method": "r²SCAN", "program": "dft", "energy_above_hull_meV_per_atom": 60}, "notes_on_the_results": {"notes": ["By their coarse meshes of k-points, the list's energies can be several meV off.", "Spins are opposed in all of the Fe–Fe pairs at 2.66 Å. The spins form alternating (011) layers, 2.4 Å apart.", "This is the lowest state found from 20 collinear starts. The list's distances and energies, per Fe, are from rougher runs with fewer k-points, on one structure close to the final one. With the two compared states relaxed and with the full k-points, this state lies 82 meV per Fe below parallel spins. The list leaves out further states, from −47 up."]}}